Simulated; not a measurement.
{"formula": "BaCa2MoO6", "space_group": "R-3", "property": "refractive index and optical absorption", "method": {"name": "r²SCAN by independent particles, moved to HSE06's gap, without excitons, local fields, phonons or spin–orbit coupling", "program": "dft", "known_error": "In our tests on 54 crystals with direct gaps over 1.2 eV, it missed the refractive index measured below the gap by 3% on average, while Abbe numbers were about a quarter too high, and absorption near the edge was often only half the measured."}, "notes": ["The onsets share the error of HSE06's gap. In our tests on 25 oxides of early transition metals to which it gave 2 to 4 eV, HSE06 missed the measured gap, mostly an edge of absorption, by 0.4 eV on average, and was usually too wide.", "Coordinates of k are in the reciprocal axes of the conventional cell.", "The remaining notes are on the crystal's structure and ground state.", "The gap in r²SCAN is typically 20 to 30% too narrow, by our tests."], "structure": {"cell": {"a": 5.609, "c": 18.246}, "sites": [["Ba", "3a", 0, 0, 0], ["Ca", "6c", 0, 0, 0.191], ["Mo", "3b", 0, 0, 0.5], ["O", "18f", 0.0267, 0.4045, 0.2254]], "relaxed_in": "r²SCAN", "starting_structure": "a calculated one from the Alexandria database"}, "values": {"refractive_index_at_long_wavelengths": 1.98, "electronic_permittivity": 3.93, "refractive_index_at_589_nm": 2.06, "refractive_index_at_589_nm_by_polarisation": {"across c": 2.07, "along c": 2.02}, "birefringence_at_long_wavelengths": 0.051, "birefringence_at_589_nm": 0.058, "abbe_number": 18, "onset_of_direct_absorption_at_1_per_μm_eV": 4.14, "onset_above_band_gap_eV": 0.14, "onset_of_direct_absorption_at_10_per_μm_eV": 4.34, "direct_absorption_at_589_nm_per_μm": 0, "efficiency_of_an_ideal_solar_cell_0.5_μm_thick_by_direct_absorption_percent": 0.0}, "ground_state": {"method": "r²SCAN", "program": "dft", "energy_above_hull_meV_per_atom": 118, "magnetic_order": "none"}, "notes_on_the_results": {"notes": ["Every transition is moved up by 1.01 eV, which makes the least direct gap 4.05 eV, as in HSE06. The band gap in HSE06 is 4.00 eV, and without phonons nothing is absorbed between the two.", "The transition across r²SCAN's least direct gap, at the zone-boundary point k = (0, 0.5, 1), is forbidden or nearly so: its Kane energy 2|p|²/m is under 0.01 eV. The first transition at that point whose mean Kane energy is 1 eV or more lies 1.16 eV higher.", "Some polarisation reaches 1 per μm at 4.11 eV, and at 4.25 eV all of them do, a spread of 0.14 eV. By axis, it is first reached at 4.11 eV across c and 4.25 eV along c.", "Up to 11 eV, the mean ε₂, smoothed by 0.1 eV, has peaks of 7.2 at 5.3 eV, 3.2 at 6.3 eV and 4.6 at 8.8 eV."]}, "run_times": {"this_property": ["HSE06 single point with band energies (10 atoms, 4×4×4 k-mesh, bands at 1 k-point): 15 s on 16 vCPUs (AMD EPYC).", "r²SCAN single point with independent-particle optics (10 atoms, 100 k-points, 95 bands, k·p interpolation between the k-points): 37 s on 4 vCPUs (AMD EPYC).", "r²SCAN single point with independent-particle optics (10 atoms, 100 k-points, 1 k-point for the optics, 38 empty bands): 12 s on 4 vCPUs (AMD EPYC).", "Together these used 7.3 vCPU-minutes."]}}